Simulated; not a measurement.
{"property": "capture of carriers at a defect's level", "host": "bixbyite In₂O₃", "formula": "In2O3", "space_group": "Ia-3", "defect": "Cu on a site of In", "symbol": "Cu_In", "level": "(+1/0)", "lies_on": "site 1 of In's 2 kinds (6 O at a mean 2.18 Å in the crystal)", "series": ["Capture at the levels of Cu_In in bixbyite In₂O₃", "Capture at the (+1/0) level of Cu_In in bixbyite In₂O₃, alone and with a neighbouring defect", "Capture at the (+1/0) level of defects on a site of In in bixbyite In₂O₃", "Capture at the (+1/0) level of Cu on a cation's site, in several hosts"], "method": "Every value is calculated by DFT, and not measured, in our plane-wave PAW DFT code. Each is under its method's name: the screened hybrid HSE06; DD-r²SCAN, which is r²SCAN with a share of 1/ε∞ = 0.232 of unscreened exact exchange; the middle-range hybrid HISS; or plain r²SCAN, whose gap is too narrow. The cell has 160 sites, on r²SCAN's lattice, with one mean-value k-point and smooth cutoffs centred on 510 eV (HSE06 and HISS) and 540 eV (DD-r²SCAN and r²SCAN). Each charge's start came from a search of many sites, shapes and spins in r²SCAN and HSE06. HSE06 relaxed those starts. To find two states that a downhill path joins, one charge's structure is then given the other charge and relaxed. Each method relaxed both states at those spins, and followed each along the line through the minima, with closed shells kept unpolarised. Lower electronic states were searched for at both minima's structures, and not at the other points. The points take a looser SCF tolerance than the default, which moved a test's energy by under 0.2 meV. Where the carrier leaves its orbital on the defect, the difference of the two curves is extended as a straight line. Levels have Kumagai and Oba's correction (Phys. Rev. B 89, 195205), and count from that method's own band edges. The ions beyond the cell are added, as a second vibration that a point charge displaces, to the relaxation energies, Huang–Rhys factors, light, barriers and cross-sections. Cross-sections follow Alkauskas, Yan and Van de Walle (Phys. Rev. B 90, 075202), on each method's anharmonic curves. All take HSE06's electron–phonon coupling with the bands within 26 meV of the edge, uncorrected for the cell's charge, and a point charge's Sommerfeld factor at HSE06's harmonic mean mass. That analysis is by our own code. There is no spin–orbit coupling, dispersion term, vibrational entropy or narrowing of the gap by vibrations.", "lab_check": {"result": "This kind missed most of the marks that were set before it was compared with measurements. Only its levels passed. The figures are HSE06's, mostly for Si, Ge and GaN, and no gate oxide or silicon nitride was checked.", "levels": "Passed in HSE06 and DD-r²SCAN, and missed in the other two. 55 of 57 were found, and missed by 0.13 eV on average (10% of the gap), and by up to 0.67. DD-r²SCAN's missed by 0.13, HISS's by 0.18 and r²SCAN's by 0.28. Differences within a host missed by 0.14 eV, which is 90% of their mean size, though those over 0.2 eV had the right sign in 93% of pairs. The only three in oxides (Ga₂O₃ and ZnO) were all about 0.4 eV too shallow (34 to 71% of their depth). HSE06's gaps of GaN and AlN are 8% too narrow, and the other hybrids' 5 to 16% too wide. Oxides' gaps may be further off.", "relaxation_energies": "Missed. 20 were too large by 0.17 eV on average (53% of the measured mean), as an offset and not a factor, and the other hybrids' were larger still. In GaN about 0.07 eV of that comes from how the measured ones are defined. Changes within a host were good to 28%, and those over 0.1 eV had the right sign in 96% of pairs. Ten phonon energies were 37% too low, largely as they leave out the ions beyond the cell.", "light": "Missed. All 16 energies were too low, by 0.45 eV on average (17%; DD-r²SCAN's missed by 12% and HISS's by 11%) and by up to 1.3 in ZnO, though changes over 0.2 eV within a host all had the right sign. Ten widths in GaN were within 11% on average, but their order was unreliable.", "cross_sections": "Missed badly. 30 of 44 got a value. The 16 that release under three times their relaxation energy were off by a median factor of 10, and by up to 10⁵. The other 14 were off by a median factor of about 6,000, and by up to 10¹⁰ or more, nearly all too low, as were all 7 at attractive centres.", "barriers": "Missed. The cross-sections' own had a value for only 11, which missed by 0.02 eV on average, or as much as their size. Of the 16 classical barriers on the curves, 8 were under 0.1 eV, and the rest were 0.12 to 2.3 eV. So a high barrier or a small cross-section here doesn't show that the real capture is slow."}, "known_error": "A random sample, of 69 levels of 25 defects, was repeated in HSE06 in a cell about twice as large, at one k-point. In gaps over 2 eV the levels moved by 0.3% of the gap on average, the relaxation energies by 1.5% of their mean and the barriers by 5% of theirs. In narrower gaps those were 1.3%, 7% and 27%, the last mostly in a few cases. Cross-sections typically moved under twofold, but at worst by over 10⁵ (in Ge). By the later, fuller set of those repeats, about one in nine distances between the minima, and one in seven Huang–Rhys factors, moved by 10% or more. Searching 26 crossings in all coordinates changed their barriers by about 20% of their mean, and lowered 5 by over 0.1 eV. In a small cell, VASP's HSE06 repeated 172 sums of the two relaxation energies to 0.3% of their mean in the wider gaps, and to 0.5% in the narrower. In one more it ended in another electronic state, and was 55% higher. A barrier that rests on an extended curve is rough. Searching 47 defects again, with three times the random moves, found a state that was over 0.1 eV lower at 5 of their 154 stable charges (3%), all in oxides.", "definitions": "Q is the mass-weighted distance along the straight line from the higher charge's minimum (x = 0) to the lower's (x = 1). A charge's relaxation energy is its energy at the other's structure above its own minimum. Its phonon energy is from the cell's curvature along Q about that minimum, and its Huang–Rhys factor counts the phonons in its relaxation. A barrier on the curves is the least classical energy at which the two states meet, with the carrier at its band's edge. Tunnelling or a crossing off the line can make a real activation energy far lower, and a repulsive centre's field adds to it. Marcus's is (released − λ)²/4λ, for the mean relaxation energy λ, where the two are within twofold. A capture is inverted if it releases more than the final charge's relaxation energy. Light's energies are vertical ones, between the level and that band's edge. They're given where they lie in the gap and both charges keep the carrier on the defect, and don't show that it glows. A width is at half height, for a Gaussian. It takes one vibration along the line for all those in the cell, and so is narrower than they would give wherever soft and stiff ones both take part. A cross-section is for direct capture by many phonons alone, into one final structure, and is the coefficient over √(3kT/m), with the density-of-states mass. It leaves out capture through excited or hydrogen-like states, other vibrations, Auger capture and light, so a real one can be far larger. The carrier is taken to be in its band, though many oxides trap holes by themselves. A host's atom between the sites, with an empty site beside it, has sometimes just swung aside by about 1 Å, with its bonds whole. A small v is a vacancy.", "notes_with_values_in_HSE06_unless_they_name_another_method": ["In this host HSE06 traps a hole with no defect, about 0.12 eV from its band's edge. So a defect binds one only by as much as its level is deeper than that.", "Some of these results are doubtful; see the notes after them."], "band_gap_eV": {"HSE06": 2.6, "DD-r²SCAN": 3.52, "HISS": 3.55, "r²SCAN": 1.67}, "level_above_valence_band_eV": {"HSE06": 0.31, "DD-r²SCAN": 0.84, "HISS": 0.8}, "distance_between_the_minima_u½Å": {"HSE06": 2.85, "DD-r²SCAN": 3.09, "HISS": 3.25}, "longest_move_of_an_atom_Å": {"HSE06": 0.22, "DD-r²SCAN": 0.25, "HISS": 0.27}, "part_of_each_relaxation_energy_from_ions_beyond_the_cell_eV": 0.22, "states": [{"charge": 1, "net_spin_μB": 3, "structure_in_HSE06": "One Cu lies on a 6-fold site of In, with 6 O at 1.99 to 2.08 Å.", "relaxation_is_a_rough_one_from_an_extended_curve_in": "HSE06 and DD-r²SCAN", "relaxation_energy_eV": {"HSE06": 0.68, "DD-r²SCAN": 0.91, "HISS": 1.01}, "phonon_energy_meV": {"HSE06": 24, "DD-r²SCAN": 26, "HISS": 27}, "Huang_Rhys_factor": {"HSE06": 22.0, "DD-r²SCAN": 30.0, "HISS": 33.0}}, {"charge": 0, "net_spin_μB": 2, "structure_in_HSE06": "One Cu lies on a 6-fold site of In, with 6 O at 2.06 Å.", "relaxation_energy_eV": {"HSE06": 1.04, "DD-r²SCAN": 1.18, "HISS": 1.23}, "phonon_energy_meV": {"HSE06": 32, "DD-r²SCAN": 32, "HISS": 32}, "Huang_Rhys_factor": {"HSE06": 29.0, "DD-r²SCAN": 33.0, "HISS": 34.0}}], "electron_capture": {"reaction": "Cu_In(+1) + e⁻ → Cu_In(0)", "centre": "attractive", "energy_released_eV": {"HSE06": 2.29, "DD-r²SCAN": 2.68, "HISS": 2.75}, "barrier_rests_on_an_extended_curve_in": "DD-r²SCAN and HISS", "Marcus's_barrier_eV": {"HSE06": 0.6, "DD-r²SCAN": 0.64, "HISS": 0.59}, "emitted_light_eV": {"HSE06": 1.26, "DD-r²SCAN": 1.5, "HISS": 1.51}, "its_width_at_0_K_eV": {"HSE06": 0.47, "DD-r²SCAN": 0.48, "HISS": 0.47}, "doubts_on_the_cross_section": "An attractive centre often captures much faster through its hydrogen-like states.", "direct_multiphonon_cross_section_at_300_K_cm²": {"HSE06": 5.5e-20, "DD-r²SCAN": 1.1e-21, "HISS": 2.3e-22}, "its_range_among_the_hybrids_in_decades": 2.4, "in_HSE06": {"coupling_eV_per_u½Å": 0.0081, "coupling_taken_at": "Cu_In(+1)", "Sommerfeld_factor_at_300_K": 7.3, "coefficient_at_300_K_cm³_per_s": 1.4e-12, "cross_section_cm²": {"150 K": 4.1e-21, "450 K": 3.8e-19}, "its_activation_energy_near_300_K_eV": 0.12}}, "hole_capture": {"reaction": "Cu_In(0) + h⁺ → Cu_In(+1)", "centre": "neutral", "energy_released_eV": {"HSE06": 0.31, "DD-r²SCAN": 0.84, "HISS": 0.8}, "barrier_rests_on_an_extended_curve_in": "HSE06, DD-r²SCAN and HISS", "barrier_on_the_curves_eV": {"HSE06": 0.07, "DD-r²SCAN": 0.0, "HISS": 0.02}, "Marcus's_barrier_eV": {"HSE06": 0.09, "DD-r²SCAN": 0.01, "HISS": 0.02}, "absorbed_light_that_frees_the_carrier_eV": {"HSE06": 1.35, "DD-r²SCAN": 2.02, "HISS": 2.03}, "direct_multiphonon_cross_section_at_300_K_cm²": {"HSE06": 3.6e-16, "DD-r²SCAN": 4.4e-15, "HISS": 2e-15}, "its_range_among_the_hybrids_in_decades": 1.1, "in_HSE06": {"coupling_eV_per_u½Å": 0.0082, "coupling_taken_at": "Cu_In(+1)", "Sommerfeld_factor_at_300_K": 1.0, "coefficient_at_300_K_cm³_per_s": 1.9e-09, "cross_section_cm²": {"150 K": 2.3e-16, "450 K": 4.5e-16}, "its_activation_energy_near_300_K_eV": 0.02}}, "agreement_between_methods": {"the_level_lies": {"in the gap's lower half": "HSE06, DD-r²SCAN and HISS"}, "the_lower_barrier_on_the_curves_is": {"the hole's": "HSE06, DD-r²SCAN and HISS"}, "the_electron's_capture_is": {"inverted": "HSE06, DD-r²SCAN and HISS"}, "the_hole's_capture_is": {"not inverted": "HSE06, DD-r²SCAN and HISS"}, "range_of_λ_among_the_hybrids_as_percent_of_its_mean": 26}, "atoms_in_HSE06": {"orbital_that_takes_the_carrier": "By Löwdin's projections at x = 0.5 and one k-point, which can make like atoms differ, it has 55% on O3 (mostly p), 11% on O5 (mostly p) and 10% on O7 (mostly p), and 5% on the half of the atoms that is furthest from the defect.", "bonds_and_near_distances_that_change_most_Å_from_+1_to_0": ["O3–In2 2.538 → 2.216", "O2–O3 2.93 → 3.11", "O3–In1 2.365 → 2.216", "O3–In4 2.260 → 2.159", "In5–O7 2.311 → 2.222", "O5–In3 2.242 → 2.159", "O8–In2 2.091 → 2.160"], "columns": "atom | place at x = 0, in Å from the defect's middle | move to x = 1, in Å | moments at x = 0 and 1, in μB | Bader charges likewise", "nearest_atoms": ["Cu1 | 0.00 0.00 0.00 | 0.06 -0.06 0.01 | 1.05 1.04 | 1.50 1.49", "O1 | -1.24 0.83 -1.32 | 0.00 0.00 0.00 | 0.16 0.14 | -1.22 -1.24", "O2 | -0.85 1.29 1.29 | 0.03 -0.01 0.01 | 0.18 0.14 | -1.22 -1.24", "O3 | 1.24 -0.77 1.40 | 0.12 -0.17 -0.06 | 0.82 0.14 | -0.81 -1.24", "O4 | 1.38 1.25 -0.87 | 0.02 -0.01 -0.01 | 0.15 0.14 | -1.22 -1.24", "O5 | 0.98 -1.40 -1.18 | -0.04 0.00 -0.11 | 0.21 0.14 | -1.20 -1.24", "O6 | -1.29 -1.36 0.91 | 0.02 0.00 -0.01 | 0.14 0.14 | -1.23 -1.24", "In1 | 0.00 -2.62 2.19 | 0.09 0.06 -0.03 | 0.00 0.00 | 1.97 1.97", "In2 | 2.63 -2.29 -0.07 | -0.07 0.07 0.06 | 0.01 0.00 | 1.94 1.97", "In3 | 0.06 -2.58 -2.84 | 0.00 0.01 -0.02 | 0.01 0.01 | 1.97 1.97", "O7 | 1.41 0.85 3.60 | 0.01 0.06 0.08 | 0.09 0.00 | -1.27 -1.31", "In4 | 3.03 -0.01 2.56 | -0.10 -0.03 -0.04 | 0.00 0.01 | 1.97 1.97", "O8 | 3.73 -3.82 -0.99 | -0.02 0.04 0.03 | 0.00 0.00 | -1.31 -1.31", "In5 | 2.61 2.13 5.09 | -0.01 0.00 0.00 | 0.00 0.00 | 1.97 1.97"]}, "curves_in_HSE06": {"columns": "x | Q in u½Å | the cell's energy in eV above its own minimum, of Cu_In(+1) | of Cu_In(0). Brackets mark a point that the curve leaves out, as one charge's electrons are changing their state there or before it, and a dash one that wasn't obtained.", "points": ["-2.07 | -5.89 | 2.595 | –", "-1.52 | -4.32 | 1.398 | (3.690)", "-1.00 | -2.86 | 0.605 | 2.795", "-0.52 | -1.47 | 0.156 | 1.727", "0.00 | 0.00 | 0.000 | 0.814", "0.25 | 0.71 | 0.035 | 0.477", "0.50 | 1.42 | 0.129 | 0.221", "0.75 | 2.13 | 0.262 | 0.058", "1.00 | 2.85 | (0.364) | 0.000", "1.39 | 3.97 | (0.534) | 0.164", "1.74 | 4.95 | – | 0.634", "2.06 | 5.87 | – | 1.441", "2.37 | 6.76 | – | 2.652"]}, "host_crystal": {"primitive_cell_Å": ["5.0785 5.0785 5.0785", "5.0785 -5.0785 -5.0785", "-5.0785 5.0785 -5.0785"], "supercell_matrix": [[-1, 1, 0], [-1, -1, -2], [-1, -2, -1]], "nearest_image_Å": 14.4, "means_over_directions_in_r²SCAN": {"optical_permittivity": 4.31, "static_permittivity": 10.5, "mean_longitudinal_optical_phonon_meV": 70}, "masses_of_one_band_and_valley_in_HSE06": {"electron": {"density_of_states": 0.22, "harmonic_mean": 0.22}, "hole": {"density_of_states": 5.0, "harmonic_mean": 4.4}}}, "notes_on_the_results": {"notes_with_values_in_HSE06_unless_they_name_another_method": ["In the search for starts Cu_In(+1) had another spin within 0.1 eV, so its spin is undecided.", "In HISS the carrier changes its orbital on the defect between the minima. The curves keep to one orbital, so barriers beyond that change are less sure.", "In r²SCAN a carrier spread over the cell on relaxing, so there are no values.", "With no defect, this host traps two holes in HSE06 as an O–O bond, and this level is little deeper than that, if at all. "]}, "run_times": ["HSE06 relaxation and search for lower electronic states in our DFT code, 3 runs (160 atoms): 25 to 40 s each on one H200.", "HSE06 in our DFT code: both charges' relaxations, the points of both curves, and the searches for lower electronic states (160 atoms): 300 s on one H200.", "HSE06 relaxation of the perfect supercell, and band edges in the primitive cell, in our DFT code (160 atoms): 18 s on one H200.", "HSE06 electron–phonon couplings with the band edges in our DFT code (160 atoms): 310 s on one H200.", "DD-r²SCAN in our DFT code: both charges' relaxations, the points of both curves, and the searches for lower electronic states (160 atoms): 421 s on one H200.", "DD-r²SCAN relaxation of the perfect supercell, and band edges in the primitive cell, in our DFT code (160 atoms): 17 s on one H100.", "HISS in our DFT code: both charges' relaxations, the points of both curves, and the searches for lower electronic states (160 atoms): 399 s on one H200.", "HISS relaxation of the perfect supercell, and band edges in the primitive cell, in our DFT code (160 atoms): 38 s on one H200.", "r²SCAN in our DFT code: both charges' relaxations, the points of both curves, and the searches for lower electronic states (160 atoms): 945 s on 32 vCPUs (Intel Xeon).", "r²SCAN relaxation of the perfect supercell, and band edges in the primitive cell, in our DFT code (160 atoms): 28 s on 32 vCPUs (AMD EPYC)."]}